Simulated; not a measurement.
{"series": "Crystals of M(C8H5F3NO)2 (C8H5F3NO is [O-]C(=Cc1ccccn1)C(F)(F)F)", "what_changes": "the metal M, or the crystal's form", "about": "These values are gathered from the members' own records, and the series may have further members that aren't given here. A pair of members is compared in the methods that have both. The methods disagree on it if two put it in opposite orders, each by more than any stated margin, and it's otherwise too close to tell if one is within that margin. Signs are counted likewise. A percentage is null where the mean size is within the margin. Agreement between methods doesn't show that they're right.", "quantities": [{"quantity": "the static energy of sublimation, in kJ/mol", "methods_and_checks": ["Plane-wave PAW DFT in VASP 6.6.1, at 520 eV, without spin–orbit coupling. rev-vdW-DF2 relaxed the crystal, with its cell and in its starting symmetry unless a mode at Γ proved clearly unstable, and the free molecule. r²SCAN-D4, r²SCAN+rVV10 and, in all but the dearest crystals, PBE0-D4 are single points on those structures. The compound is taken to stay this crystal and to evaporate whole: melting, other crystal forms, the loss of a ligand and decomposition weren't calculated, so a value doesn't show that it can be sublimed. In a check against measurements, rev-vdW-DF2 met our marks for enthalpies and temperatures, but missed our mark for changes between like compounds. They're mostly halides, carbonyls, cyclopentadienyls and β-diketonates, with no amide or alkoxide. Some vibrations, single points and gases' shapes were redone after its first scores. On 69 measured crystals the enthalpy's mean error was 13% in rev-vdW-DF2, 13% in r²SCAN-D4, 19% in r²SCAN+rVV10 and 11% in PBE0-D4, with biases of +8%, +3%, +17% and +3%. Part of that is the measurements', as two of one compound differ by 13% on average, in the 39 that have several. In rev-vdW-DF2 the change between 92 like pairs was off by 14 kJ/mol (81% of its mean size), with the right sign in 40 of the 53 changes of 10 kJ/mol or more. On 29, the kelvins at which a measured pressure is reached were off by 8%, 12%, 8% and 12%, in that order of methods, and the pressures by a mean 1.0, 1.6, 1.0 and 1.7 powers of ten. For the 16 metal-organics, hypothetical packings included, log10 of the calculated pressure over the measured one averaged +1.2, +1.9, +0.1 and +2.4, and 9 M(acac)3's entropies of sublimation were 12 to 20% too high, which r²SCAN+rVV10's high enthalpies offset. Hypothetical packings were off by 24% in 25 enthalpies and 15% in 6 temperatures, in rev-vdW-DF2. The worst temperature, ZrBr4's, was off by -44%."], "members": [{"member": "Cu(C8H5F3NO)2 in P-1, COD 7239537", "rev-vdW-DF2": 142.5, "r²SCAN-D4": 146.1, "r²SCAN+rVV10": 164.9, "PBE0-D4": 139.2}, {"member": "Pd(C8H5F3NO)2 in P-1, COD 4327861", "note": "Free Pd(C8H5F3NO)2 has 1 mode under 15 cm⁻¹ in size. Unless it's only a group's turning, such a mode swings too far in the harmonic model, and each may overstate the pressure two to four times.", "rev-vdW-DF2": 147.8, "r²SCAN-D4": 147.6, "r²SCAN+rVV10": 166.9, "PBE0-D4": 142.7}, {"member": "Pt(C8H5F3NO)2 in P-1, COD 4327864", "rev-vdW-DF2": 146.2, "r²SCAN-D4": 143.3, "r²SCAN+rVV10": 162.9, "PBE0-D4": 141.1}], "agreement": {"margin": 2.0, "all methods": {"on_each_member's_sign": {"agree": 3, "disagree": 0}, "on_each_pair's_order": {"agree": 0, "disagree": 1, "too_close_to_tell": 2}}, "r²SCAN-D4 against rev-vdW-DF2": {"on_each_member's_sign": {"agree": 3, "disagree": 0}, "on_each_pair's_order": {"agree": 0, "disagree": 1, "too_close_to_tell": 2}, "mean_difference": 0.167, "mean_absolute_difference_as_percent_of_the_mean_size": 1.5, "mean_absolute_difference_in_changes_between_members_as_percent_of_their_mean_size": 122.6}, "r²SCAN+rVV10 against rev-vdW-DF2": {"on_each_member's_sign": {"agree": 3, "disagree": 0}, "on_each_pair's_order": {"agree": 0, "disagree": 0, "too_close_to_tell": 3}, "mean_difference": 19.4, "mean_absolute_difference_as_percent_of_the_mean_size": 13.3, "mean_absolute_difference_in_changes_between_members_as_percent_of_their_mean_size": 107.5}, "PBE0-D4 against rev-vdW-DF2": {"on_each_member's_sign": {"agree": 3, "disagree": 0}, "on_each_pair's_order": {"agree": 1, "disagree": 0, "too_close_to_tell": 2}, "mean_difference": -4.5, "mean_absolute_difference_as_percent_of_the_mean_size": 3.1, "mean_absolute_difference_in_changes_between_members_as_percent_of_their_mean_size": 34.0}}}, {"quantity": "the temperature at which the crystal's vapour pressure is 133 Pa, in K", "methods_and_checks": ["Plane-wave PAW DFT in VASP 6.6.1, at 520 eV, without spin–orbit coupling. rev-vdW-DF2 relaxed the crystal, with its cell and in its starting symmetry unless a mode at Γ proved clearly unstable, and the free molecule. r²SCAN-D4, r²SCAN+rVV10 and, in all but the dearest crystals, PBE0-D4 are single points on those structures. The compound is taken to stay this crystal and to evaporate whole: melting, other crystal forms, the loss of a ligand and decomposition weren't calculated, so a value doesn't show that it can be sublimed. Every method shares rev-vdW-DF2's harmonic vibrations. The crystal has no thermal expansion or disorder, which overstates the entropy of sublimation and the pressure. The gas is ideal, with one conformer and any mirror image. Above its melting point the real pressure is the liquid's, which is lower. In a check against measurements, rev-vdW-DF2 met our marks for enthalpies and temperatures, but missed our mark for changes between like compounds. They're mostly halides, carbonyls, cyclopentadienyls and β-diketonates, with no amide or alkoxide. Some vibrations, single points and gases' shapes were redone after its first scores. On 69 measured crystals the enthalpy's mean error was 13% in rev-vdW-DF2, 13% in r²SCAN-D4, 19% in r²SCAN+rVV10 and 11% in PBE0-D4, with biases of +8%, +3%, +17% and +3%. Part of that is the measurements', as two of one compound differ by 13% on average, in the 39 that have several. In rev-vdW-DF2 the change between 92 like pairs was off by 14 kJ/mol (81% of its mean size), with the right sign in 40 of the 53 changes of 10 kJ/mol or more. On 29, the kelvins at which a measured pressure is reached were off by 8%, 12%, 8% and 12%, in that order of methods, and the pressures by a mean 1.0, 1.6, 1.0 and 1.7 powers of ten. For the 16 metal-organics, hypothetical packings included, log10 of the calculated pressure over the measured one averaged +1.2, +1.9, +0.1 and +2.4, and 9 M(acac)3's entropies of sublimation were 12 to 20% too high, which r²SCAN+rVV10's high enthalpies offset. Hypothetical packings were off by 24% in 25 enthalpies and 15% in 6 temperatures, in rev-vdW-DF2. The worst temperature, ZrBr4's, was off by -44%."], "members": [{"member": "Cu(C8H5F3NO)2 in P-1, COD 7239537", "rev-vdW-DF2": 444.0, "r²SCAN-D4": 456.0, "r²SCAN+rVV10": 518.0, "PBE0-D4": 434.0}, {"member": "Pd(C8H5F3NO)2 in P-1, COD 4327861", "note": "Free Pd(C8H5F3NO)2 has 1 mode under 15 cm⁻¹ in size. Unless it's only a group's turning, such a mode swings too far in the harmonic model, and each may overstate the pressure two to four times.", "rev-vdW-DF2": 466.0, "r²SCAN-D4": 465.0, "r²SCAN+rVV10": 530.0, "PBE0-D4": 449.0}, {"member": "Pt(C8H5F3NO)2 in P-1, COD 4327864", "rev-vdW-DF2": 474.0, "r²SCAN-D4": 464.0, "r²SCAN+rVV10": 531.0, "PBE0-D4": 456.0}], "agreement": {"margin": 5.0, "all methods": {"on_each_member's_sign": {"agree": 3, "disagree": 0}, "on_each_pair's_order": {"agree": 2, "disagree": 0, "too_close_to_tell": 1}}, "r²SCAN-D4 against rev-vdW-DF2": {"on_each_member's_sign": {"agree": 3, "disagree": 0}, "on_each_pair's_order": {"agree": 2, "disagree": 0, "too_close_to_tell": 1}, "mean_difference": 0.333, "mean_absolute_difference_as_percent_of_the_mean_size": 1.7, "mean_absolute_difference_in_changes_between_members_as_percent_of_their_mean_size": 73.3}, "r²SCAN+rVV10 against rev-vdW-DF2": {"on_each_member's_sign": {"agree": 3, "disagree": 0}, "on_each_pair's_order": {"agree": 2, "disagree": 0, "too_close_to_tell": 1}, "mean_difference": 65.0, "mean_absolute_difference_as_percent_of_the_mean_size": 14.1, "mean_absolute_difference_in_changes_between_members_as_percent_of_their_mean_size": 56.7}, "PBE0-D4 against rev-vdW-DF2": {"on_each_member's_sign": {"agree": 3, "disagree": 0}, "on_each_pair's_order": {"agree": 3, "disagree": 0}, "mean_difference": -15.0, "mean_absolute_difference_as_percent_of_the_mean_size": 3.3, "mean_absolute_difference_in_changes_between_members_as_percent_of_their_mean_size": 26.7}}}]}